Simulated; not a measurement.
{"formula": "Mg6Ir2Cu", "space_group": "P-3m1", "property": "orbital make-up of the electronic states", "method": {"name": "r²SCAN, with Löwdin's projections of the states", "program": "our DFT code", "known_error": "In our tests on 61 crystals, our DFT code and VASP agreed within 0.05 eV on a centre and 1 point on a share nine times in ten, but another choice of orbitals often changes a share by 10 to 60% of itself, and typically moves a centre by 0.1 eV, or by 0.3 for an early metal's d and 0.7 for a metal's p."}, "notes": ["Our DFT code projects the states on free atoms' orbitals, made orthogonal by Löwdin's method, and our own script averages over energy, so counts and shares are approximate.", "A shell's centre is the mean energy of the middle 80% of its filled states, over all its element's atoms, and its marks are the means around their 10% and 90% points. Its count includes its share of the bonds, so a formally empty shell has one too.", "Energies are from the Fermi level, and states are counted down to −12 eV. A shell may have gaps between its marks, so its centre is a mean and needn't be a level. Weight in a distant band can pull a mark far out, and the centre too.", "Densities of states are of both spins, and are converged to about 5%, except beside narrow peaks and in dips. Those at the Fermi level are averaged over about 0.1 eV, so beside a steep edge they take in its tail.", "These states are calculated without spin–orbit coupling, which would split Ir 5d."], "caution": "Some of these results are doubtful; see the notes after them.", "values": {"filled_shells": {"Ir 5d": {"electrons_per_atom": 8.8, "centre_eV": -2.36, "lower_mark_eV": -3.7, "upper_mark_eV": -1.4}, "Cu 3d": {"electrons_per_atom": 9.9, "centre_eV": -3.34, "lower_mark_eV": -3.9, "upper_mark_eV": -2.5}}, "states_at_the_fermi_level_per_eV_per_atom": 0.41, "mean_states_per_eV_per_atom_in_ranges_from_the_fermi_level": {"−1.5 to 0 eV": 0.31, "−0.3 to 0 eV": 0.3, "0 to 0.3 eV": 0.43, "0 to 1.5 eV": 0.32}, "shares_at_the_fermi_level_percent": {"Ir 5d": 31, "Cu 3d": 2, "the rest": 66}, "states_at_the_fermi_level_per_eV_per_atom_of_its_element": {"Ir 5d": 0.57, "Cu 3d": 0.084}}, "structure": {"cell": {"a": 4.517, "c": 8.375}, "sites": [["Mg", "2c", 0, 0, 0.2989], ["Mg", "2d", "1/3", "2/3", 0.0924], ["Mg", "2d", "1/3", "2/3", 0.4337], ["Ir", "2d", "1/3", "2/3", 0.7604], ["Cu", "1a", 0, 0, 0]], "relaxed_in": "r²SCAN", "starting_structure": "a calculated one from the Alexandria database"}, "ground_state": {"method": "r²SCAN", "program": "our DFT code", "energy_above_hull_meV_per_atom": 61, "magnetic_order": "none"}, "notes_on_the_results": {"notes": ["Within 1.5 eV of the Fermi level the density of states, per eV and atom and averaged over about 0.1 eV, is highest (0.45) at +0.10 eV. Within 1.5 eV of the Fermi level it is lowest (0.22) at +1.25 eV.", "The rest of the states lies in shells that aren't named, such as most elements' outer s, or in no orbital, as between the atoms. At the Fermi level it is so large that the named shells are a poor description. Most metals' empty p shells aren't projected on, so their neighbours' counts and shares take in part of that weight."]}, "run_times": {"this_property": ["Our DFT code, r²SCAN single point with density of states (9 atoms, 405 k-points, 2,312-point k-mesh for the density of states): 14 s on 16 vCPUs (AMD EPYC)."]}}